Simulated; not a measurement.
{"formula": "Fr2NiCl4", "space_group": "I4/mmm", "property": "orbital make-up of the electronic states", "method": {"name": "r²SCAN+U+rVV10 (U = 2.4 eV on Ni), with Löwdin's projections of the states", "program": "our DFT code", "known_error": "In our tests on eleven compounds of Cr to Ni, VASP's U, which acts on other orbitals than our DFT code's, gave the d states 1 to 9 points more of the valence edge, in one made the lowest empty state another band's, and moved the d states' centre up by up to 0.4 eV and the anion's p down by up to 0.6 in the five where those were compared, while another choice of orbitals often changes a share by 10 to 60% of itself."}, "notes": ["Our DFT code projects the states on free atoms' orbitals, made orthogonal by Löwdin's method, and our own script averages over energy, so counts and shares are approximate.", "A shell's centre is the mean energy of the middle 80% of its filled states, over all its element's atoms, and its marks are the means around their 10% and 90% points. Its count includes its share of the bonds, so a formally empty shell has one too.", "Energies are from the valence-band top, and states are counted down to −12 eV, or −17 for Cl 3p. A shell may have gaps between its marks, so its centre is a mean and needn't be a level. Weight in a distant band can pull a mark far out, and the centre too.", "The U lowers the filled states of the shell that it acts on and raises the empty ones, so these figures depend on its size.", "The shares of the highest filled and the lowest empty state are means over any states that are degenerate with them. Those within 0.3 eV can differ, since a flatter band nearby can outweigh that state.", "The rest of the states lies in shells that aren't named, such as most elements' outer s, or in no orbital, as between the atoms. Most metals' empty p shells aren't projected on, so their neighbours' counts and shares take in part of that weight.", "The values leave out spin–orbit coupling.", "The remaining notes are on the crystal's structure and ground state.", "Nearly all the compounds of Fr from which the hull is built are copies of like elements' compounds, so a missing competing phase is likelier than usual.", "In our tests on five chlorides and bromides, the gap in r²SCAN with a U was up to 1.5 eV too narrow.", "r²SCAN+U+rVV10 can choose the wrong magnetic order, or give one to a crystal that really has none."], "values": {"filled_shells": {"Ni 3d": {"electrons_per_atom": 8.3, "centre_eV": -2.9, "lower_mark_eV": -4.7, "upper_mark_eV": -0.9}, "Cl 3p": {"electrons_per_atom": 5.7, "centre_eV": -1.1, "lower_mark_eV": -3.4, "upper_mark_eV": -0.2}}, "shares_within_0.3_eV_of_the_valence_band_top_percent": {"Cl 3p": 93, "Ni 3d": 4, "the rest": 3}, "shares_within_0.3_eV_of_the_conduction_band_bottom_percent": {"Ni 3d": 83, "Cl 3p": 12, "the rest": 6}, "shares_of_the_highest_filled_state_percent": {"Cl 3p": 93, "Ni 3d": 3, "the rest": 4}, "shares_of_the_lowest_empty_state_percent": {"Ni 3d": 82, "Cl 3p": 9, "the rest": 9}}, "structure": {"cell": {"a": 5.025, "c": 16.814}, "sites": [["Fr", "4e", 0, 0, 0.3533], ["Ni", "2a", 0, 0, 0], ["Cl", "4c", 0, 0.5, 0], ["Cl", "4e", 0, 0, 0.1409]], "relaxed_in": "r²SCAN+U+rVV10 (U = 2.4 eV on Ni)", "starting_structure": "a guess, made by putting other elements into another crystal's structure, with its cell estimated from like compounds, by learned potentials and a fit to DFT's volumes"}, "ground_state": {"method": "r²SCAN+U+rVV10", "program": "our DFT code", "energy_above_hull_meV_per_atom": 41, "magnetic_order": "antiferromagnetic"}, "run_times": {"this_property": ["Our DFT code, r²SCAN+U+rVV10 single point with density of states (14 atoms, 4×4×4 k-mesh, 648-point k-mesh for the density of states, spin-polarised): 60 s on 16 vCPUs (Intel Xeon)."]}}